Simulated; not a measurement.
{"formula": "MoCrGaC", "space_group": "P6_3mc", "property": "plasma frequency and Fermi velocity", "method": {"name": "r²SCAN", "program": "The DFT code and BoltzTraP2 26.3.1", "known_error": "In our tests on 28 metals, its plasma frequencies missed the measured ones by 13% in the median and were mostly too high, most of all in the magnets Fe and FeSn, at 1.7 and 2.6 times the measured."}, "notes": ["BoltzTraP2 interpolated the bands from 236 irreducible k-points. The sums over the Fermi surface are at 300 K, without spin–orbit coupling. The plasma frequency is Drude's, unscreened. All electrons are taken to have one mean free path λ, which isn't calculated. Correlations that make electrons heavier are left out.", "These are the figures of the magnetic order that is given, and can change much with that order.", "The remaining notes are on the crystal's structure and ground state.", "r²SCAN puts the magnetic metals Cr, Fe and Co too low in energy beside many of their compounds, so one that has been made can seem unstable, most of all where that element is among its competing phases.", "r²SCAN can give a metal moments that are too large, or that the real one lacks, and can choose the wrong order."], "structure": {"cell": {"a": 3.004, "c": 12.967}, "sites": [["Mo", "2b", "1/3", "2/3", 0], ["Cr", "2b", "1/3", "2/3", 0.3278], ["Ga", "2b", "1/3", "2/3", 0.6651], ["C", "2a", 0, 0, 0.4046]], "relaxed_in": "r²SCAN", "starting_structure": "a calculated one from the Open Quantum Materials Database"}, "values": {"plasma_frequency_eV": 2.58, "rms_fermi_velocity_1e5_m_per_s": 3.05, "resistivity_times_mean_free_path_1e-16_ohm_m2": 23.2, "lowest_plasma_frequency_eV": 1.05, "highest_plasma_frequency_eV": 3.07, "resistivity_times_mean_free_path_along_best_axis_1e-16_ohm_m2": 16.4, "resistivity_times_mean_free_path_along_worst_axis_1e-16_ohm_m2": 135}, "ground_state": {"method": "r²SCAN", "program": "dft", "energy_above_hull_meV_per_atom": 3, "magnetic_order": "antiferromagnetic"}, "notes_on_the_results": {"notes": ["The plasma frequency is 3.07 eV in the ab plane and 1.05 along c, with a root mean square of 2.58. On their own k-mesh, these sums have 0.35 states per eV and atom at the Fermi level.", "The resistivity times λ is 16.4 × 10⁻¹⁶ Ω m² in the ab plane and 135 along c, with a harmonic mean of 23.2."]}, "run_times": {"this_property": ["r²SCAN single point with band energies, 3 runs (8 atoms, 1,024 k-points, spin-polarised): from 15 s (bands at 100 k-points) to 25 s (bands at 320 k-points) on 16 vCPUs (Intel Xeon), summing to 59 s.", "BoltzTraP2, band interpolation and Boltzmann transport, 2 runs (8 atoms, 8 bands): 4 s (236 irreducible k-points) and 5 s (100 irreducible k-points) on 4 vCPUs (Intel Xeon).", "Together these used 16 vCPU-minutes."]}}